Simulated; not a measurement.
{"formula": "TiFe", "space_group": "Pm-3m", "property": "relaxed structure and ground state", "method": {"name": "optB86b-vdW", "program": "VASP 6.6.1", "in_general": "The crystal is relaxed with density functional theory in VASP, a plane-wave PAW code, using optB86b-vdW, a nonlocal van der Waals functional, with spin. DFT starts from a learned potential's guess (PET-MAD or PET-OMat) where that lies near the starting structure, and from the starting structure too where the guess goes far. A few collinear magnetic orders are tried wherever a moment survives, and the relaxation keeps the starting symmetry unless such an order lowers it. All this is at 0 K, for perfectly ordered crystals, without zero-point energy, spin–orbit coupling or a Hubbard U. VASP gives the energies, forces and stresses, and our own optimiser moves the atoms and the cell, with the stress corrected for the finite cutoff."}, "values": {"volume_Å3_per_atom": 12.58, "density_g_per_cm3": 6.84, "band_gap_eV": 0.0, "magnetic_order": "none"}, "structure": {"cell": {"a": 2.93}, "sites": [["Ti", "1a", 0, 0, 0], ["Fe", "1b", 0.5, 0.5, 0.5]], "relaxed_in": "optB86b-vdW", "starting_structure": "a measured one from the Crystallography Open Database", "before_relaxation": {"space_group": "Pm-3m", "cell": {"a": 2.976}, "sites": [["Ti", "1a", 0, 0, 0], ["Fe", "1b", 0.5, 0.5, 0.5]]}}, "measured": ["Measured at an unlisted temperature: a = 2.976 Å (Ray et al., Metallurgical Transactions 3, 627, 1972; COD 1522778). The relaxed volume is 4.6% smaller."], "notes_on_the_results": {"notes": ["Relaxed TiFe: space group Pm-3m, 2 atoms in the primitive cell, 12.58 Å³ per atom, 6.84 g/cm³", "Neighbours: Ti has 8 Fe at 2.54 Å and 6 Ti at 2.93 Å. Fe has 8 Ti at 2.54 Å and 6 Fe at 2.93 Å.", "Elemental Fe couldn't be calculated in optB86b-vdW, so there is no formation energy.", "Magnetism: no moments. No lower state came from starting with parallel or opposed spins.", "Band gap (optB86b-vdW): none, so it is a metal. Its electrons could fill whole bands, but these overlap the next by at least 1.02 eV. The density of states at the Fermi level, averaged over about 0.1 eV, is 0.24 per eV per atom."]}, "run_times": {"this_calculation": ["VASP, optB86b-vdW single point, 15 runs (light settings): from 13 s (2 atoms, 1,458 k-points) to 1.9 min (8 atoms, 512 k-points, spin-polarised) on 16 vCPUs, summing to 12 min.", "The learned potential PET-OMat, finite-difference Hessian to precondition DFT's relaxation, 2 runs (2 atoms): 10 to 11 s each on 4 vCPUs (AMD EPYC).", "VASP, optB86b-vdW relaxation, 2 runs (2 atoms, 3 steps): 39 s (2,048 k-points) and 93 s (4,394 k-points) on 16 vCPUs (AMD EPYC).", "VASP, optB86b-vdW single point with band energies (2 atoms, 13×13×13 k-mesh, bands at 176 k-points): 32 s on 16 vCPUs (AMD EPYC).", "Together these used 4.0 vCPU-hours."]}}